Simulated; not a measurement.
{"formula": "TbTaO4", "space_group": "C2/c", "property": "point defect", "of": {"defect": "F on O's site", "site": ["O", "8f", 0.1564, 0.2905, 0.6602]}, "method": {"name": "HSE06 supercell at one k-point, with the atoms held where r²SCAN left them after a search in PBEsol, and corrected for its size", "program": "VASP 6.6.1, with our DFT code for the band gap and the permittivities, and pydefect 0.10.1 for the correction"}, "notes": ["Charges from +1 to −1 were calculated, in a supercell of 60 atoms whose images lie 9.9 Å apart. There, at one mean-value k-point, away from Γ, VASP relaxed eleven defect structures with PBEsol, and then, with r²SCAN, the best at each charge that the defect held. A relaxation stops, often at its first step in the second functional, once it is predicted to gain under 4 meV more in the first or 8 meV in the second, and that gain is counted. One that runs out of steps may have up to 50 meV left. The size correction (after Kumagai and Oba) uses a static permittivity of 13 to 30 by axis. Of two sites it is on the one that is lowest at a charge of +1, by 0.30 eV in PBEsol. Its other charges were started only there, and on another site its levels may differ.", "Only the nearest neighbours are listed, so longer bonds may be left out.", "The remaining notes are on the crystal's structure and ground state.", "Tb is calculated as trivalent, with its 4f electrons held in the core, so their moment and levels are left out. Its PAW file is pslibrary's, regenerated with an added f projector that was set by agreement with VASP.", "Tb's filled 4f level can really lie above the anions' bands, and narrow the gap greatly.", "The gap in r²SCAN is usually too narrow, unless a real 4f level lies inside it.", "The ground state's values with spin–orbit coupling are our DFT code's without it, plus the changes that VASP finds in r²SCAN, since our DFT code can't add it with our PAW files that hold 4f electrons in the core."], "caution": "Some of these results are doubtful; see the notes after them.", "values": {"host_band_gap_eV": 5.71, "stable_charges": [1, 0, -1], "transition_levels": [{"charges": "+1/0", "above_valence_band_eV": 4.76, "below_conduction_band_eV": 0.94}, {"charges": "0/-1", "above_valence_band_eV": 4.97, "below_conduction_band_eV": 0.74}]}, "structure": {"cell": {"a": 7.01, "b": 10.995, "c": 5.07, "beta": 130.61}, "sites": [["Tb", "4e", 0, 0.1313, 0.25], ["Ta", "4e", 0, 0.6017, 0.25], ["O", "8f", 0.1564, 0.2905, 0.6602], ["O", "8f", 0.2421, 0.4686, 0.21]], "relaxed_in": "r²SCAN", "starting_structure": "a calculated one from the Materials Project"}, "ground_state": {"method": "r²SCAN", "program": "our DFT code", "energy_above_hull_meV_per_atom": 0, "magnetic_order_without_4f_moments": "none"}, "notes_on_the_results": {"notes": ["VASP then ran HSE06 on four of the defect's structures and on the perfect cell, with the atoms held. Those are the states that were stable in r²SCAN or might become so, and the hybrid hasn't tested any other charge. The valence-band top is the perfect cell's highest level, moved by r²SCAN's step from its k-point to the true top, and the gap of 5.7 eV is HSE06's by our DFT code. These values leave out spin–orbit coupling, which narrows the ground state's gap by 0.04 eV. The 4f electrons of Tb are held in the core, so any band edge, level or trapping that they would bring is left out.", "As the Fermi level rises through the gap, the defect's charge goes from +1 to 0, then −1. (+1/0) lies 4.76 eV above the valence-band top and 0.94 eV below the conduction-band bottom. (0/−1) lies 4.97 eV above the valence-band top and 0.74 eV below the conduction-band bottom.", "Counting from the valence-band top, the study from r²SCAN's energies, in the same gap, has (+1/0) at 4.38 eV; (0/−1) unsettled at 5.38 eV. That study's energy at a charge of 0 isn't plain r²SCAN's, whose self-interaction tends to spread a carrier. The trapped electron's energy is taken from its orbital, as calculated in the same structure without that carrier.", "At a charge of +1, it has 1 Ta at 2.05 Å and 2 Tb at 2.40 to 2.43 Å, where O had 1 Ta at 1.86 Å and 2 Tb at 2.31 to 2.37 Å. At a charge of 0, with one unpaired electron and 85% of the atoms' spin on one Ta, it has 1 Ta at 2.10 Å and 2 Tb at 2.35 to 2.38 Å, where O had 1 Ta at 1.86 Å and 2 Tb at 2.31 to 2.37 Å. At a charge of −1, it has 1 Ta at 2.27 Å, 2 Tb at 2.33 to 2.46 Å and 1 O at 2.63 Å, where O had 1 Ta at 1.86 Å, 2 Tb at 2.31 to 2.37 Å and 1 O at 2.69 Å.", "With self-interaction taken out, the study in r²SCAN traps an electron 1.32 eV from the conduction-band bottom, at a charge of 0. Methods can differ by half an eV or more on such a carrier, even on one structure.", "The charge 0 is stable by only 0.10 eV, which is within this method's error, so it may not be stable at all. In the study in r²SCAN, the last electron at a charge of −1 is bound hardly more deeply, if at all, than one that traps itself in the perfect crystal, which gains 0.62 eV with its self-interaction avoided. So it may belong or pass to the host, and that charge may not be stable. In such a compound of Ta, HSE06's gap may be too wide as well as too narrow, and the levels' depths err with it.", "Another form of this crystal is 4 meV per atom lower, so this one may be unstable to a distortion that this supercell can't hold."], "on_the_method": {"known_error": "Twenty donors' levels were 0.13 eV from measured ones on average, but the eight deeper than 0.1 eV were 0.3 off and the worst 1.2."}}, "run_times": {"this_property": ["Our DFT code, r²SCAN single point (12 atoms, 75 k-points): 6 s on 4 vCPUs (AMD EPYC).", "Our DFT code, HSE06 single point with band energies (12 atoms, 45 k-points, bands at 5 k-points): 50 s on 16 vCPUs (AMD EPYC).", "Our DFT code, r²SCAN single point with band energies (12 atoms, 128 k-points, bands at 4 k-points): 6 s on 4 vCPUs (AMD EPYC).", "Our DFT code, r²SCAN DFPT Γ-point phonons, permittivity and Born charges with their ground state (12 atoms, 75 k-points, 144-point k-mesh for the field's response in a reduced basis, 672-point k-mesh for the sum of the electric susceptibility): 3.7 min on 16 vCPUs (AMD EPYC).", "pydefect, finite-size charge corrections, 17 runs: 1 to 3 s each on 4 vCPUs, summing to 33 s.", "Its runs, timed or not, include those on the perfect crystal, and the semilocal search for the defect's structures."]}}